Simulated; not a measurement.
{"formula": "Ti6Ga2N", "space_group": "P4/mmm", "property": "phonon spectrum", "method": {"name": "harmonic phonons by finite displacements in r²SCAN", "program": "Our DFT code for the forces and phonopy 4.13 for the interpolation, with our own scripts for the force constants and sums", "known_error": "In our tests of r²SCAN, 11 of 136 crystals with a measured structure had an imaginary mode, and in 7 crystals whose lowest mode was at 20i to 73i cm⁻¹, VASP's lay within 9 cm⁻¹ of it."}, "notes": ["The force constants are from frozen waves at 8 distinct wavevectors, on a superlattice that is at least 11 Å across.", "The electrons are smeared by 0.15 eV, which weakens any anomaly that comes from the Fermi surface.", "The zone's boundary is listed only where a wave doubles the cell.", "The k-points can move a metal's low modes far: in our tests a denser mesh raised one by half in one metal, and made a large imaginary one real in another.", "The spectrum is that of this magnetic state, and weak moments that the real metal lacks could hide an instability.", "The dispersion's lines are in the reciprocal axes of the conventional cell, and run from Γ up to the wave that doubles the primitive cell. A point with * is interpolated, which is least sure for the lowest branches, and can make a real mode imaginary.", "A negative frequency is an imaginary one.", "The remaining notes are on the crystal's structure and ground state.", "r²SCAN can give a metal moments that are too large, or that the real one lacks, and can choose the wrong order."], "caution": "Some of these results are doubtful; see the notes after them.", "structure": {"cell": {"a": 4.098, "c": 7.951}, "sites": [["Ti", "2e", 0, 0.5, 0.5], ["Ti", "2f", 0, 0.5, 0], ["Ti", "2g", 0, 0, 0.2622], ["Ga", "2h", 0.5, 0.5, 0.253], ["N", "1a", 0, 0, 0]], "relaxed_in": "r²SCAN", "starting_structure": "a calculated one, made by putting other elements into a structure from the Materials Project or the Crystallography Open Database and relaxing it with the learned potential PET-OMat"}, "values": {"has_imaginary_modes": true, "most_imaginary_frequency_cm-1": -72, "most_imaginary_at": "M", "highest_frequency_cm-1": 645, "optical_frequencies_at_gamma_cm-1": [131, 144, 144, 157, 157, 178, 181, 181, 185, 198, 198, 206, 221, 221, 243, 246, 246, 249, 262, 262, 281, 582, 643, 643], "frequencies_at_zone_boundary_cm-1": {"M": [-72, 51, 114, 114, 122, 134, 134, 137, 137, 158, 164, 190, 195, 195, 196, 196, 208, 209, 234, 234, 263, 286, 288, 395, 559, 573, 573], "A": [-43, -24, 112, 112, 113, 123, 123, 134, 146, 149, 149, 159, 167, 167, 187, 219, 219, 226, 226, 260, 268, 274, 286, 394, 565, 570, 570], "X": [52, 108, 129, 135, 145, 146, 150, 160, 161, 167, 170, 170, 174, 174, 176, 206, 212, 213, 215, 227, 235, 264, 267, 338, 574, 575, 640], "Z": [75, 75, 89, 89, 101, 128, 155, 181, 181, 182, 182, 183, 202, 202, 211, 226, 226, 236, 242, 251, 251, 259, 259, 286, 585, 645, 645], "R": [83, 104, 114, 120, 139, 141, 142, 144, 144, 165, 168, 184, 188, 192, 195, 202, 203, 214, 214, 226, 246, 254, 264, 346, 570, 576, 642]}, "dispersion_cm-1": {"(ζ, 0, 0)": {"ζ = 0": [0, 0, 0, 131, 144, 144, 157, 157, 178, 181, 181, 185, 198, 198, 206, 221, 221, 243, 246, 246, 249, 262, 262, 281, 582, 643, 643], "ζ = 1/4*": [65, 79, 105, 115, 130, 139, 148, 154, 170, 174, 181, 184, 189, 195, 200, 217, 218, 229, 231, 234, 242, 251, 258, 296, 579, 613, 642], "ζ = 1/2": [52, 108, 129, 135, 145, 146, 150, 160, 161, 167, 170, 170, 174, 174, 176, 206, 212, 213, 215, 227, 235, 264, 267, 338, 574, 575, 640]}, "(ζ, ζ, 0)": {"ζ = 0": [0, 0, 0, 131, 144, 144, 157, 157, 178, 181, 181, 185, 198, 198, 206, 221, 221, 243, 246, 246, 249, 262, 262, 281, 582, 643, 643], "ζ = 1/4": [46, 101, 120, 129, 133, 136, 140, 142, 154, 159, 168, 184, 187, 198, 208, 212, 214, 220, 226, 234, 238, 241, 266, 318, 573, 612, 612], "ζ = 1/2": [-72, 51, 114, 114, 122, 134, 134, 137, 137, 158, 164, 190, 195, 195, 196, 196, 208, 209, 234, 234, 263, 286, 288, 395, 559, 573, 573]}, "(0, 0, ζ)": {"ζ = 0": [0, 0, 0, 131, 144, 144, 157, 157, 178, 181, 181, 185, 198, 198, 206, 221, 221, 243, 246, 246, 249, 262, 262, 281, 582, 643, 643], "ζ = 1/4*": [42, 42, 58, 119, 119, 143, 160, 174, 174, 181, 181, 185, 199, 199, 209, 224, 224, 241, 243, 248, 248, 261, 261, 284, 584, 644, 644], "ζ = 1/2": [75, 75, 89, 89, 101, 128, 155, 181, 181, 182, 182, 183, 202, 202, 211, 226, 226, 236, 242, 251, 251, 259, 259, 286, 585, 645, 645]}}, "density_of_states": {"bin_width_cm-1": 40, "percent_of_modes": [1, 4, 8, 19, 22, 21, 10, 2, 2, 1, 0, 0, 0, 0, 6, 4, 1], "percent_imaginary": 0.2}, "mean_frequency_cm-1": null, "zero_point_energy_meV_per_atom": null, "vibrational_entropy_J_per_K_mol_atoms": null, "isochoric_heat_capacity_J_per_K_mol_atoms": null}, "ground_state": {"method": "r²SCAN", "program": "our DFT code", "energy_above_hull_meV_per_atom": 54, "magnetic_order": "antiferromagnetic"}, "notes_on_the_results": {"notes": ["The imaginary modes weren't calculated again with more k-points, although too few can make one where the bands are steep.", "There are imaginary modes at 2 of the 8 wavevectors that were calculated. The lowest calculated mode is 72i cm⁻¹ at M. It has 100% of its kinetic energy on Ti, and moves the atoms mostly perpendicular to c. Ti moves furthest. So in r²SCAN the crystal would distort at 0 K, but that functional can invent such a mode in a magnetic metal. In our test it gave a stable ferromagnet (hcp Co) a mode of about 250i cm⁻¹ in two codes, where PBEsol has a real one at 266 cm⁻¹.", "The sums over the modes don't count as values, since they need every mode to be real. With every imaginary mode, which is 0.2% of all, taken as a real one of the same size, the sums over the zone give a mean frequency of 229 cm⁻¹, a zero-point energy of 42.5 meV per atom, and at 298 K an entropy of 28.0 and a heat capacity of 22.1 J/(K·mol of atoms). The lowest gap in the spectrum runs from 395 to 559 cm⁻¹.", "The forces are those of its calculated antiferromagnetic order at 0 K."]}, "run_times": {"this_property": ["Our DFT code, r²SCAN single point, 32 runs (spin-polarised): from 23 s (18 atoms, 432 k-points) to 26 min (36 atoms, 216 k-points) on 16 vCPUs, summing to 4.0 h.", "Our DFT code, r²SCAN single point, 9 runs (72 atoms, 108 k-points, spin-polarised): 16 to 61 min each on 32 vCPUs, summing to 5.4 h.", "phonopy, phonon spectrum and thermal properties from given force constants (9 atoms): 3 s on 4 vCPUs (AMD EPYC).", "phonopy, phonon density of states from given force constants (9 atoms): 3 s on 4 vCPUs (AMD EPYC).", "phonopy, phonon dispersion from given force constants (9 atoms): 2 s on 4 vCPUs (AMD EPYC).", "Together these used 238 vCPU-hours."]}}